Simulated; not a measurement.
{"step": "Ru(CH2CHCH2)2(cod)* → Ru(CH2CHCH2)(CH2CCH2)(cod)* + H*", "abbreviations": {"cod": "1,5-cyclooctadiene, C8H12"}, "face": "Ru(0001)", "about": "Part of a network of reactions for the thermal atomic layer deposition of Ru on itself. The slab was cut from the crystal at rev-vdW-DF2's lattice (a = 2.711, c = 4.276 Å), and is 6.4 Å thick, with its lowest 50% of atoms held. In rev-vdW-DF2's tests of this slab with Cl, CO and an adatom, a finer k-mesh than the energies' moved an energy of adsorption by up to 0.01 eV (0.5%), a wider cell (where the site was the same) by 0.01 eV (0.6%), and more held layers by 0.07 eV (3.3%), where the percentages are of those energies' mean size.", "method": "Plane-wave PAW DFT in our DFT code. rev-vdW-DF2 made the structures and vibrations, from starts that learned potentials proposed, and r²SCAN+rVV10, optB88-vdW and RPBE are single points on those structures. optB88-vdW is close kin to rev-vdW-DF2, so their agreement shows little, and RPBE has no dispersion, so it binds large fragments too weakly. A star marks what is adsorbed. Each fragment is alone in its cell on a clean face, where a film that grows is crowded and rough. Energies are electronic, with no zero-point energy unless they say so. The slab is Ru100, with its lowest 50 atoms held, in a cell of 1.59 nm² by 27.5 Å, with a dipole correction. Its k-mesh is 2×2 shifted for structures and 3×3 shifted for energies, which are extrapolated from a Gaussian smearing of 0.2 eV. Each energy had a search for lower electronic states. rev-vdW-DF2's also tested for a magnet, and the other methods have spin only where it found one. Wavenumbers are with the slab held still, so by the reduced mass the stretch of a bond to one of its atoms is too low, by up to about half where that atom is much the lighter. Reactants and products are each at their lowest found, and apart, from runs that aren't among those timed here. For a metal complex that any cycle doses, a whole silane, H2, O2, O3 and N2O, that is only among the forms in which it lands from the gas. Free molecules and solids were relaxed in rev-vdW-DF2 too, in cells and meshes of their own, and each method has one cutoff for them and the slab. Atoms count as bonded within 1.22 times the sum of their covalent radii plus 0.1 Å, and hollows of different stacking aren't told apart.", "search": "The learned potential PET-MAD began 18 scans and 40 guesses with the bonds half made, and refined the lowest, which it also tried at 24 other places. Another learned potential climbed from 32 copies of the lowest tops. DFT tried 3 of the lowest paths, and a lower one may exist. Moves between sites and conformers are taken to be faster than the step. One calculator jumped between all these structures, which is the likely cause of any warning on its trajectory's energy.", "known_errors": ["Against 15 barriers of small molecules on Ru, Rh, Ir and NiAl, derived from measurements (three are those of functionals that match molecular beams, one of them RPBE), the mean absolute error was 0.41 eV (46% of the mean size) in rev-vdW-DF2, 0.50 (55%) in r²SCAN+rVV10, 0.35 (39%) in optB88-vdW and 0.16 (18%) in RPBE. On average rev-vdW-DF2 put the 7 from the gas 0.56 eV (77%) too low, the 5 splittings on the surface 0.29 eV (31%) too low and the 3 recombinations 0.28 eV (22%) too high. In rev-vdW-DF2, 29 differences between them of over 0.2 eV (0.87 on average) were 58% off, and 86% had the right sign. So rev-vdW-DF2 missed our pass mark (0.2 eV and 25%, with differences under 50% off and 85% right in sign). RPBE met it. Trends between faces are barely tested. No measured case had a halogen, a precursor or a large ligand, or was on Mo or a silicide.", "In all 26 whole reactions that were checked against tabulated enthalpies (of metal halides, carbonyls and RuO₄), all four methods put the way from the gaseous precursor to the film too far uphill, by a mean 1.6 to 1.9 eV a molecule (47% to 57% of the mean size). Their spread doesn't show this error, and how it's shared among the steps is unknown.", "A random 162 steps were searched again on PET-MAD alone, about three times as hard and from another seed. In rev-vdW-DF2 its top was over 0.1 eV lower (about 14% of a typical barrier) in 24, and that much higher in 11. Only 10 of the lower ones were converged saddles that lead to the products, and those were at most 0.5 eV lower.", "As a test of the program alone, VASP made r²SCAN+rVV10 single points on the same structures for 1099 steps of smaller fragments without spin. Its barriers differed from our DFT code's by a mean 0.004 eV (0.6% of their mean size), and by at most 0.03."], "outcome": "The top is a saddle that was converged on DFT's forces, with a negative curvature along its mode. DFT relaxations from its two sides gave the structures before and after it. Those could stop at 0.05 eV/Å, so either may be a shelf and no true minimum.", "top_above_the_reactants_eV": {"rev-vdW-DF2": 0.35, "r²SCAN+rVV10": 0.32, "optB88-vdW": 0.52, "RPBE": 1.12, "range": "0.80 eV, 139% of their mean size (0.20 eV without RPBE)"}, "top_above_the_free_molecule_eV": {"rev-vdW-DF2": -1.12, "r²SCAN+rVV10": -1.56, "optB88-vdW": -0.94, "RPBE": 1.6, "range": "3.16 eV, 242% of their mean size (0.62 eV without RPBE)", "signs": "differ, but only by RPBE's"}, "reaction_energy_eV": {"rev-vdW-DF2": -2.12, "r²SCAN+rVV10": -2.43, "optB88-vdW": -1.65, "RPBE": -0.76, "range": "1.67 eV, 96% of their mean size (0.78 eV without RPBE)", "signs": "agree"}, "rates": {"about": "By transition-state theory, at kT/h over the highest in free energy of the top and the two sides, with no tunnelling, diffusion or count of equivalent paths. Where two fragments meet, a constant is per site, and is to be multiplied by both coverages. The adsorbate's atoms vibrate harmonically on a rigid slab, with imaginary modes and those under 50 cm⁻¹ raised to that, which understates the entropy of what is loosely bound.", "°C": [200, 300, 400], "forward": {"rev-vdW-DF2_zero_point_change_to_the_top_eV": -0.29, "rev-vdW-DF2_prefactor_over_the_top_at_300_°C_per_s": "4.7e+12", "log10_rate_constant_per_s": {"rev-vdW-DF2": [11.9, 12.1, 12.3], "r²SCAN+rVV10": [12.2, 12.4, 12.5], "optB88-vdW": [10.1, 10.6, 11.0], "RPBE": [3.8, 5.4, 6.5], "range": [8.4, 7.0, 6.0], "range_without_RPBE": [2.1, 1.8, 1.5]}}, "backward": {"rev-vdW-DF2_zero_point_change_to_the_top_eV": 0.1, "rev-vdW-DF2_prefactor_over_the_top_at_300_°C_per_s": "4.9e+13", "log10_rate_constant_per_s": {"rev-vdW-DF2": [-13.7, -8.8, -5.4], "r²SCAN+rVV10": [-16.7, -11.4, -7.6], "optB88-vdW": [-10.5, -6.2, -3.2], "RPBE": [-7.4, -3.6, -1.0], "range": [9.3, 7.8, 6.6], "range_without_RPBE": [6.2, 5.2, 4.4]}}, "from_the_gas": {"about": "Of an ideal gas that is trapped at every collision, and then either leaves or takes this step, on 15 sites a nm².", "collisions_per_site_and_s_at_10_Pa": [4700.0, 4300.0, 4000.0], "log10_chance_per_collision": {"rev-vdW-DF2": [0.0, 0.0, 0.0], "r²SCAN+rVV10": [0.0, 0.0, 0.0], "optB88-vdW": [0.0, 0.0, 0.0], "RPBE": [-18.4, -15.9, -14.2], "range": [18.4, 15.9, 14.2], "range_without_RPBE": [0.0, 0.0, 0.0]}}}, "in_rev-vdW-DF2": {"apart": {"Ru(CH2CHCH2)2(cod)*": "C to 2 Ru; H to 1 Ru; C to 1 Ru", "Ru(CH2CHCH2)(CH2CCH2)(cod)*": "Ru to 3 Ru; C to 2 Ru (×3); C to 1 Ru (×4); H to 1 Ru (×2)", "H*": "H to 3 Ru"}, "along_the_path": {"before": {"eV_against_the_top_on_the_structures_mesh": -0.01, "parting_C13–H14_Å": 1.25, "bonded": "C to 2 Ru; H to 1 Ru (×4); C to 1 Ru (×2)"}, "top": {"eV_against_the_top_on_the_structures_mesh": 0.0, "parting_C13–H14_Å": 1.38, "bonded": "C to 2 Ru; H to 1 Ru (×4); C to 1 Ru (×2)"}, "after": {"eV_against_the_top_on_the_structures_mesh": -0.62, "parting_C13–H14_Å": 2.59, "bonded": "Ru to 1 Ru; C to 2 Ru; H to 1 Ru (×3); C to 1 Ru (×2); H to 3 Ru"}}, "at_the_top": {"bonds_to_the_slab_Å": {"C10–Ru(s)": [2.16, 2.38], "H12–Ru(s)": [1.93], "C13–Ru(s)": [2.09], "H14–Ru(s)": [1.71], "H29–Ru(s)": [1.87], "C30–Ru(s)": [2.24], "H31–Ru(s)": [1.96]}, "own_bonds_Å": {"Ru1–C2": 2.27, "Ru1–C5": 2.2, "C2–C5": 1.41, "Ru1–C7": 2.22, "C5–C7": 1.41, "C10–H12": 1.17, "C10–C13": 1.47, "C13–H14": 1.38, "Ru1–C15": 2.25, "C13–C15": 1.43, "Ru1–C18": 2.17, "Ru1–C20": 2.19, "C18–C20": 1.42, "C20–C22": 1.52, "C22–C25": 1.54, "Ru1–C28": 2.16, "C25–C28": 1.52, "C28–H29": 1.14, "Ru1–C30": 2.24, "C28–C30": 1.43, "C30–H31": 1.19, "C30–C32": 1.51, "C18–C35": 1.52, "C32–C35": 1.54}, "bader_charge_e": -0.37, "bader_charges_e": {"Ru1": 0.67, "C2": -0.14, "C5": -0.09, "C7": -0.11, "C10": -0.24, "C13": -0.2, "C15": -0.11, "C18": -0.08, "C20": -0.08, "C22": 0.05, "C25": 0.05, "C28": -0.18, "C30": -0.25, "C32": 0.06, "C35": 0.05}, "work_function_eV": {"clean": 5.29, "with_it": 4.17}, "d_band_centre_of_the_bonded_atoms_when_clean_eV": -1.46, "largest_move_of_a_slab_atom_Å": 0.08, "wavenumbers_cm-1": "453i 35 47 65 84 109 114 147 167 174 183 195 206 232 246 264 290 307 311 334 344 356 379 384 425 434 473 483 502 523 552 602 643 646 680 689 722 747 757 778 792 801 811 825 842 864 875 881 887 895 904 927 940 951 970 975 983 1000 1007 1027 1042 1057 1110 1133 1149 1165 1177 1186 1203 1205 1214 1249 1261 1273 1280 1304 1309 1345 1362 1377 1411 1414 1426 1433 1436 1444 1448 1458 1480 1705 2011 2244 2427 2880 2887 2901 2904 2932 2943 2946 2946 2964 2979 2984 2997 3014 3016 3029 3075 3079 3097", "structure_Å": "Ru1 0.00 0.00 3.19; C2 -2.05 -0.97 3.21; H3 -2.56 -0.62 4.11; H4 -2.68 -0.97 2.31; C5 -1.03 -1.94 3.30; H6 -0.82 -2.61 2.45; C7 -0.12 -1.87 4.38; H8 0.74 -2.55 4.39; H9 -0.48 -1.58 5.37; C10 2.65 -2.54 1.86; H11 2.25 -3.19 2.65; H12 3.79 -2.80 1.90; C13 2.49 -1.08 2.01; H14 3.61 -0.42 1.56; C15 2.21 -0.44 3.26; H16 2.39 -1.05 4.14; H17 2.67 0.55 3.34; C18 -0.80 1.04 4.92; H19 -1.35 0.33 5.54; C20 0.61 1.02 5.03; H21 1.04 0.29 5.73; C22 1.47 2.24 4.81; H23 1.32 2.96 5.64; H24 2.53 1.95 4.86; C25 1.20 2.93 3.45; H26 0.52 3.79 3.56; H27 2.14 3.35 3.04; C28 0.61 1.94 2.46; H29 1.39 1.44 1.78; C30 -0.80 1.86 2.22; H31 -1.16 0.88 1.65; C32 -1.82 2.54 3.10; H33 -1.86 3.62 2.86; H34 -2.81 2.14 2.83; C35 -1.57 2.32 4.61; H36 -1.03 3.18 5.04; H37 -2.54 2.29 5.13; Ru(s) 1.47 -2.77 0.06; Ru(s) 4.14 -2.77 0.01; Ru(s) 2.79 -0.38 0.06; Ru(s) 1.42 2.01 0.00; Ru(s) -1.26 1.96 0.03"}}, "notes": ["Ru(CH2CHCH2)2(cod)* is taken as it lands from the gas, with no full bond from its Ru to the slab. A form with one may be much lower, and may be the one in which it lands on another face.", "Whatever has over nine atoms other than H is in a wider cell than the rest. Each energy is taken against its own cell's clean slab.", "In RPBE the reactant lies above the free molecule at this structure, so that method's rates here mean little."], "doubts": ["Some of these results are doubtful; see the notes after them."], "notes_on_the_results": {"doubts": ["Ru(CH2CHCH2)(CH2CCH2)(cod)* is 0.30 eV higher in rev-vdW-DF2 in the lowest pose found with no bond past the usual limit.", "On PET-MAD the molecule broke as it landed in 13 of 112 tries, so it probably also has a faster way to split than this one."]}, "run_times": ["a search for a fragment's poses with the learned potential PET-MAD (137 atoms): 1,658 s on 16 vCPUs (Intel Xeon).", "a search for a step's saddles with the learned potential PET-MAD (137 atoms): 3,026 s on 16 vCPUs (Intel Xeon).", "rev-vdW-DF2 search for a saddle and its ends in our DFT code, with the learned potential PET-MAD choosing the steps (137 atoms): 2,843 s on 16 vCPUs (Intel Xeon).", "rev-vdW-DF2 relaxation of a slab in our DFT code (100 atoms): 82 s on 16 vCPUs (AMD EPYC).", "rev-vdW-DF2 single point on a slab in our DFT code, with a search for lower electronic states, 3 runs (100 to 137 atoms): 43 to 1,062 s each on 16 vCPUs (AMD EPYC).", "r²SCAN+rVV10 single point on a slab in our DFT code, with a search for lower electronic states, 2 runs (100 to 137 atoms): 330 to 645 s each on 16 vCPUs (AMD EPYC, Intel Xeon).", "optB88-vdW single point on a slab in our DFT code, with a search for lower electronic states, 2 runs (100 to 137 atoms): 94 to 150 s each on 16 vCPUs (AMD EPYC).", "RPBE single point on a slab in our DFT code, with a search for lower electronic states, 2 runs (100 to 137 atoms): 73 to 109 s each on 16 vCPUs (AMD EPYC).", "searches for saddles and their ends with a learned potential, and not DFT (137 atoms): 22 s on one shared H100.", "rev-vdW-DF2 force constants of an adsorbate by finite differences in our DFT code, 7 runs (137 atoms): 1,333 to 4,600 s each on 16 vCPUs (AMD EPYC, Intel Xeon)."]}